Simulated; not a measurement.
{"formula": "YIrBi", "space_group": "P-62m", "property": "Bader charges", "method": {"name": "r²SCAN, with Bader's analysis of the density", "program": "our DFT code", "known_error": "In our tests on over 100 crystals, our DFT code's and VASP's mean charges of an element differed by 0.01 e in the median, and by about 0.3 e at most, in perchlorates, where our DFT code's match a calculation with all the electrons."}, "notes": ["Sites are numbered by element in the order of the structure's list, and are given only where an element's atoms differ by 0.05 e or more.", "A Bader charge is not an oxidation state: in a salt it's usually smaller, and in an alloy it also counts how the atoms share the space.", "Our own script averages the atoms' charges, and gives any maximum of the density on a bond between two like atoms of a non-metal or metalloid to those atoms.", "Electrons between the atoms, as in an electride, count as an atom's unless the density has a maximum there.", "The values leave out spin–orbit coupling."], "structure": {"cell": {"a": 7.602, "c": 4.028}, "sites": [["Y", "3f", 0.3983, 0, 0], ["Ir", "1a", 0, 0, 0], ["Ir", "2d", "1/3", "2/3", 0.5], ["Bi", "3g", 0.7329, 0, 0.5]], "relaxed_in": "r²SCAN", "starting_structure": "a calculated one from the Open Quantum Materials Database"}, "values": {"mean_charges_e": {"Y": 1.73, "Ir": -1.6, "Bi": -0.13}, "charges_of_unlike_sites_e": {"Ir1": -1.25, "Ir2": -1.78}, "mean_basin_volumes_Å3": {"Y": 15.2, "Ir": 26.8, "Bi": 25.2}}, "ground_state": {"method": "r²SCAN", "program": "our DFT code", "energy_above_hull_meV_per_atom": 112, "magnetic_order": "none"}, "run_times": {"this_property": ["Our DFT code, r²SCAN single point with Bader charges (9 atoms, 588 k-points): 43 s on 4 vCPUs (Intel Xeon)."]}}